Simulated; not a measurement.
{"series": "Oxygen vacancies in amorphous In–Ga–Zn oxides with Ga:Zn = 1:2", "what_changes": "In's share of the cations, and the rate of cooling where the members' names differ in it", "about": "These values are gathered from the members' own records, and the series may have further members that aren't given here. A pair of members is compared in the methods that have both. The methods disagree on it if two put it in opposite orders, each by more than any stated margin, and it's otherwise too close to tell if one is within that margin. Signs are counted likewise. A percentage is null where the mean size is within the margin. Agreement between methods doesn't show that they're right.", "quantities": [{"quantity": "the share of sites that aren't at charge +2 with the Fermi level at the conduction edge, before any hop, in %", "methods_and_checks": ["Plane-wave PAW DFT, in periodic amorphous cells of about 72 metal atoms that a learned potential quenched and r²SCAN relaxed. r²SCAN found the structures, and the hybrids are single points there. DD-PBE0 has 1/ε∞ of exact exchange, and HISS is a double range-separated hybrid. \"HSE06, relaxed\" is no single point, but has each structure converged again in HSE06. At each charge DFT relaxed starting structures about the site, and for a full shell that stayed there a learned potential proposed more. The lowest form at the site was taken, which needn't be the lowest in the cell. Where hops were searched, it then settled, step by step, into any lower minimum that it reaches with its electrons kept, either over less than 0.2 eV or, if that minimum is no hop away, by a way no higher than its lowest hop. Values are for the settled form unless they say otherwise. A vacancy lies at that O site of the perfect film which is left over when all O are matched to those by the least movement, so it can move while trapped electrons stay on some of the same metals. An ionised one often settles at another site, and its main level then includes that move. Annealing, which wasn't done, would let an ionised one find lower sites and the glass close up further about it, and so raise its levels. A formation energy has the Fermi level at the conduction edge, counts O from ½O₂ and H from ½H₂ at rest, and has Kumagai and Oba's correction for a charge's images. A level (q/q′) is the Fermi level at which those charges tie. Levels are counted from the same method's conduction edge in the perfect cell, with its atoms at rest, so a negative one is in the gap and a positive one in the band. A site that traps nothing in r²SCAN counts as a donor in the hybrids too, in which no search was made. From each method's conduction edge, 29 levels lay on average 0.57 eV higher in r²SCAN than in the RPA with G₀W₀'s edge, and 0.40 higher in HSE06 (19 and 14% of G₀W₀'s gap). DD-PBE0's and HISS's differed from the RPA's by 2 and 5% of it (root mean squares), though their gaps are 17% wider. In a larger sample r²SCAN's offset from the RPA was about 60% greater in Ga₂O₃ than in In-rich films, and HSE06's 35% (from seven and eight levels), so both probably understate a fall in levels with Ga. Shallow forms may ionise in a larger cell, and are commonest in films with little Ga. We found no measured thermodynamic level or formation energy of this defect in an amorphous film, so those and their trends with composition are unchecked. In crystalline ZnO, each method makes the vacancy deep, with no stable +1 charge, as is observed. Its filled level's depth there was 32% (1.0 eV) less than its absorption peak's energy in HSE06, which misses our bar of 0.8 eV, and 9 to 11% less in DD-PBE0 and HISS. With no bar set, 53 neutral vacancies' filled levels in amorphous InGaZnO₄ were compared with the mean optical depths of states in two sorts of transistor, which were put down to vacancies only by comparison with DFT. On average HSE06's were 17 and 31% too shallow, DD-PBE0's 36 and 13% too deep, and HISS's within 15%. HSE06's gap of amorphous InGaZnO₄ is 21% under measured ones, and DD-PBE0's and HISS's are 8 to 9% over."], "members": [{"member": "In:Ga:Zn = 0:1:2, cooled at 30 K/ps", "note": "Of 28 sites.", "r²SCAN": 39.0, "HSE06": 79.0, "DD-PBE0": 100.0, "HISS": 96.0}, {"member": "In:Ga:Zn = 1:3:6, cooled at 10 K/ps", "note": "Of 32 sites.", "r²SCAN": 25.0, "HSE06": 53.0, "DD-PBE0": 94.0, "HISS": 78.0}, {"member": "In:Ga:Zn = 1:1:2, cooled at 30 K/ps", "note": "Of 32 sites.", "r²SCAN": 19.0, "HSE06": 53.0, "DD-PBE0": 97.0, "HISS": 84.0}, {"member": "In:Ga:Zn = 2:1:2, cooled at 10 K/ps", "note": "Of 28 sites.", "r²SCAN": 11.0, "HSE06": 18.0, "DD-PBE0": 46.0, "HISS": 32.0}, {"member": "In:Ga:Zn = 3:1:2, cooled at 10 K/ps", "note": "Of 28 sites.", "r²SCAN": 4.0, "HSE06": 7.0, "DD-PBE0": 57.0, "HISS": 46.0}], "agreement": {"margin": 13.0, "all methods": {"on_each_member's_sign": {"agree": 3, "disagree": 0, "too_close_to_tell": 2}, "on_each_pair's_order": {"agree": 5, "disagree": 0, "too_close_to_tell": 5}}, "HSE06 against r²SCAN": {"on_each_member's_sign": {"agree": 3, "disagree": 0, "too_close_to_tell": 2}, "on_each_pair's_order": {"agree": 7, "disagree": 0, "too_close_to_tell": 3}, "mean_difference": 22.4, "mean_absolute_difference_as_percent_of_the_mean_size": 114.3, "mean_absolute_difference_in_changes_between_members_as_percent_of_their_mean_size": 120.2}, "DD-PBE0 against r²SCAN": {"on_each_member's_sign": {"agree": 3, "disagree": 0, "too_close_to_tell": 2}, "on_each_pair's_order": {"agree": 5, "disagree": 0, "too_close_to_tell": 5}, "mean_difference": 59.2, "mean_absolute_difference_as_percent_of_the_mean_size": 302.0, "mean_absolute_difference_in_changes_between_members_as_percent_of_their_mean_size": 121.4}, "HISS against r²SCAN": {"on_each_member's_sign": {"agree": 3, "disagree": 0, "too_close_to_tell": 2}, "on_each_pair's_order": {"agree": 6, "disagree": 0, "too_close_to_tell": 4}, "mean_difference": 47.6, "mean_absolute_difference_as_percent_of_the_mean_size": 242.9, "mean_absolute_difference_in_changes_between_members_as_percent_of_their_mean_size": 122.6}}}, {"quantity": "the mean over sites of the level (+2/0) from the conduction edge, in eV", "methods_and_checks": ["Plane-wave PAW DFT, in periodic amorphous cells of about 72 metal atoms that a learned potential quenched and r²SCAN relaxed. r²SCAN found the structures, and the hybrids are single points there. DD-PBE0 has 1/ε∞ of exact exchange, and HISS is a double range-separated hybrid. \"HSE06, relaxed\" is no single point, but has each structure converged again in HSE06. At each charge DFT relaxed starting structures about the site, and for a full shell that stayed there a learned potential proposed more. The lowest form at the site was taken, which needn't be the lowest in the cell. Where hops were searched, it then settled, step by step, into any lower minimum that it reaches with its electrons kept, either over less than 0.2 eV or, if that minimum is no hop away, by a way no higher than its lowest hop. Values are for the settled form unless they say otherwise. A vacancy lies at that O site of the perfect film which is left over when all O are matched to those by the least movement, so it can move while trapped electrons stay on some of the same metals. An ionised one often settles at another site, and its main level then includes that move. Annealing, which wasn't done, would let an ionised one find lower sites and the glass close up further about it, and so raise its levels. A formation energy has the Fermi level at the conduction edge, counts O from ½O₂ and H from ½H₂ at rest, and has Kumagai and Oba's correction for a charge's images. A level (q/q′) is the Fermi level at which those charges tie. Levels are counted from the same method's conduction edge in the perfect cell, with its atoms at rest, so a negative one is in the gap and a positive one in the band. A site that has no such form, as one that traps nothing, has no value. Two sites of a cell that give the same values, as where they lead to one form, count once. The methods share their sites, so they can agree on a difference that is only the sites' scatter, and the margin is only about one standard error of a difference. From each method's conduction edge, 29 levels lay on average 0.57 eV higher in r²SCAN than in the RPA with G₀W₀'s edge, and 0.40 higher in HSE06 (19 and 14% of G₀W₀'s gap). DD-PBE0's and HISS's differed from the RPA's by 2 and 5% of it (root mean squares), though their gaps are 17% wider. In a larger sample r²SCAN's offset from the RPA was about 60% greater in Ga₂O₃ than in In-rich films, and HSE06's 35% (from seven and eight levels), so both probably understate a fall in levels with Ga. Shallow forms may ionise in a larger cell, and are commonest in films with little Ga. We found no measured thermodynamic level or formation energy of this defect in an amorphous film, so those and their trends with composition are unchecked. In crystalline ZnO, each method makes the vacancy deep, with no stable +1 charge, as is observed. Its filled level's depth there was 32% (1.0 eV) less than its absorption peak's energy in HSE06, which misses our bar of 0.8 eV, and 9 to 11% less in DD-PBE0 and HISS. With no bar set, 53 neutral vacancies' filled levels in amorphous InGaZnO₄ were compared with the mean optical depths of states in two sorts of transistor, which were put down to vacancies only by comparison with DFT. On average HSE06's were 17 and 31% too shallow, DD-PBE0's 36 and 13% too deep, and HISS's within 15%. HSE06's gap of amorphous InGaZnO₄ is 21% under measured ones, and DD-PBE0's and HISS's are 8 to 9% over."], "members": [{"member": "In:Ga:Zn = 0:1:2, cooled at 30 K/ps", "note": "Over 28 of 28 sites, with a standard error of about 0.06.", "r²SCAN": 0.04, "HSE06": -0.23, "DD-PBE0": -0.71, "HISS": -0.54, "HSE06, relaxed": -0.24}, {"member": "In:Ga:Zn = 1:3:6, cooled at 10 K/ps", "note": "Over 30 of 32 sites, with a standard error of about 0.06. At 3 of those 30 sites it rests on a form that is shallow in r²SCAN, with a filled level over the conduction edge or within 0.3 eV of it, and half or more of such forms ionised in a larger cell.", "r²SCAN": 0.18, "HSE06": -0.05, "DD-PBE0": -0.48, "HISS": -0.33, "HSE06, relaxed": -0.08}, {"member": "In:Ga:Zn = 1:1:2, cooled at 30 K/ps", "note": "Over 30 of 32 sites, with a standard error of about 0.05. At 1 of those 30 sites it rests on a form that is shallow in r²SCAN, with a filled level over the conduction edge or within 0.3 eV of it, and half or more of such forms ionised in a larger cell.", "r²SCAN": 0.21, "HSE06": -0.01, "DD-PBE0": -0.41, "HISS": -0.31, "HSE06, relaxed": -0.04}, {"member": "In:Ga:Zn = 2:1:2, cooled at 10 K/ps", "note": "Over 27 of 28 sites, with a standard error of about 0.08. It leaves out the 1 at which r²SCAN traps nothing, and so is probably too deep for the film as a whole. At 5 of those 27 sites it rests on a form that is shallow in r²SCAN, with a filled level over the conduction edge or within 0.3 eV of it, and half or more of such forms ionised in a larger cell.", "r²SCAN": 0.56, "HSE06": 0.38, "DD-PBE0": 0.03, "HISS": 0.11, "HSE06, relaxed": 0.35}, {"member": "In:Ga:Zn = 3:1:2, cooled at 10 K/ps", "note": "Over 23 of 28 sites, with a standard error of about 0.06. It leaves out the 4 at which r²SCAN traps nothing, and so is probably too deep for the film as a whole. At 8 of those 23 sites it rests on a form that is shallow in r²SCAN, with a filled level over the conduction edge or within 0.3 eV of it, and half or more of such forms ionised in a larger cell.", "r²SCAN": 0.5, "HSE06": 0.32, "DD-PBE0": -0.01, "HISS": 0.03, "HSE06, relaxed": 0.28}], "agreement": {"margin": 0.11, "all methods": {"on_each_member's_sign": {"agree": 0, "disagree": 2, "too_close_to_tell": 3}, "on_each_pair's_order": {"agree": 8, "disagree": 0, "too_close_to_tell": 2}}, "HSE06 against r²SCAN": {"on_each_member's_sign": {"agree": 2, "disagree": 0, "too_close_to_tell": 3}, "on_each_pair's_order": {"agree": 8, "disagree": 0, "too_close_to_tell": 2}, "mean_difference": -0.216, "mean_absolute_difference_as_percent_of_the_mean_size": 72.5, "mean_absolute_difference_in_changes_between_members_as_percent_of_their_mean_size": 16.9}, "DD-PBE0 against r²SCAN": {"on_each_member's_sign": {"agree": 0, "disagree": 2, "too_close_to_tell": 3}, "on_each_pair's_order": {"agree": 8, "disagree": 0, "too_close_to_tell": 2}, "mean_difference": -0.614, "mean_absolute_difference_as_percent_of_the_mean_size": 206.0, "mean_absolute_difference_in_changes_between_members_as_percent_of_their_mean_size": 44.9}, "HISS against r²SCAN": {"on_each_member's_sign": {"agree": 0, "disagree": 2, "too_close_to_tell": 3}, "on_each_pair's_order": {"agree": 8, "disagree": 0, "too_close_to_tell": 2}, "mean_difference": -0.506, "mean_absolute_difference_as_percent_of_the_mean_size": 169.8, "mean_absolute_difference_in_changes_between_members_as_percent_of_their_mean_size": 22.8}, "HSE06, relaxed against r²SCAN": {"on_each_member's_sign": {"agree": 2, "disagree": 0, "too_close_to_tell": 3}, "on_each_pair's_order": {"agree": 8, "disagree": 0, "too_close_to_tell": 2}, "mean_difference": -0.244, "mean_absolute_difference_as_percent_of_the_mean_size": 81.9, "mean_absolute_difference_in_changes_between_members_as_percent_of_their_mean_size": 13.2}}}, {"quantity": "the mean over sites of the level (+2/0) from the conduction edge once each charge has made the most downhill of its lowest few hops, if any, in eV", "methods_and_checks": ["Plane-wave PAW DFT, in periodic amorphous cells of about 72 metal atoms that a learned potential quenched and r²SCAN relaxed. r²SCAN found the structures, and the hybrids are single points there. DD-PBE0 has 1/ε∞ of exact exchange, and HISS is a double range-separated hybrid. \"HSE06, relaxed\" is no single point, but has each structure converged again in HSE06. At each charge DFT relaxed starting structures about the site, and for a full shell that stayed there a learned potential proposed more. The lowest form at the site was taken, which needn't be the lowest in the cell. Where hops were searched, it then settled, step by step, into any lower minimum that it reaches with its electrons kept, either over less than 0.2 eV or, if that minimum is no hop away, by a way no higher than its lowest hop. Values are for the settled form unless they say otherwise. A vacancy lies at that O site of the perfect film which is left over when all O are matched to those by the least movement, so it can move while trapped electrons stay on some of the same metals. An ionised one often settles at another site, and its main level then includes that move. Annealing, which wasn't done, would let an ionised one find lower sites and the glass close up further about it, and so raise its levels. A formation energy has the Fermi level at the conduction edge, counts O from ½O₂ and H from ½H₂ at rest, and has Kumagai and Oba's correction for a charge's images. A level (q/q′) is the Fermi level at which those charges tie. Levels are counted from the same method's conduction edge in the perfect cell, with its atoms at rest, so a negative one is in the gap and a positive one in the band. A site that has no such form, as one that traps nothing, has no value. Two sites of a cell that give the same values, as where they lead to one form, count once. The methods share their sites, so they can agree on a difference that is only the sites' scatter, and the margin is only about one standard error of a difference. From each method's conduction edge, 29 levels lay on average 0.57 eV higher in r²SCAN than in the RPA with G₀W₀'s edge, and 0.40 higher in HSE06 (19 and 14% of G₀W₀'s gap). DD-PBE0's and HISS's differed from the RPA's by 2 and 5% of it (root mean squares), though their gaps are 17% wider. In a larger sample r²SCAN's offset from the RPA was about 60% greater in Ga₂O₃ than in In-rich films, and HSE06's 35% (from seven and eight levels), so both probably understate a fall in levels with Ga. Shallow forms may ionise in a larger cell, and are commonest in films with little Ga. We found no measured thermodynamic level or formation energy of this defect in an amorphous film, so those and their trends with composition are unchecked. In crystalline ZnO, each method makes the vacancy deep, with no stable +1 charge, as is observed. Its filled level's depth there was 32% (1.0 eV) less than its absorption peak's energy in HSE06, which misses our bar of 0.8 eV, and 9 to 11% less in DD-PBE0 and HISS. With no bar set, 53 neutral vacancies' filled levels in amorphous InGaZnO₄ were compared with the mean optical depths of states in two sorts of transistor, which were put down to vacancies only by comparison with DFT. On average HSE06's were 17 and 31% too shallow, DD-PBE0's 36 and 13% too deep, and HISS's within 15%. HSE06's gap of amorphous InGaZnO₄ is 21% under measured ones, and DD-PBE0's and HISS's are 8 to 9% over."], "members": [{"member": "In:Ga:Zn = 0:1:2, cooled at 30 K/ps", "note": "Over 27 of 28 sites, with a standard error of about 0.05.", "r²SCAN": 0.14, "HSE06": -0.1, "DD-PBE0": -0.58, "HISS": -0.39, "HSE06, relaxed": -0.12}, {"member": "In:Ga:Zn = 1:3:6, cooled at 10 K/ps", "note": "Over 29 of 32 sites, with a standard error of about 0.06. At 3 of those 29 sites it rests on a form that is shallow in r²SCAN, with a filled level over the conduction edge or within 0.3 eV of it, and half or more of such forms ionised in a larger cell.", "r²SCAN": 0.21, "HSE06": -0.01, "DD-PBE0": -0.43, "HISS": -0.27, "HSE06, relaxed": -0.04}, {"member": "In:Ga:Zn = 1:1:2, cooled at 30 K/ps", "note": "Over 31 of 32 sites, with a standard error of about 0.06. At 1 of those 31 sites it rests on a form that is shallow in r²SCAN, with a filled level over the conduction edge or within 0.3 eV of it, and half or more of such forms ionised in a larger cell.", "r²SCAN": 0.29, "HSE06": 0.08, "DD-PBE0": -0.33, "HISS": -0.21, "HSE06, relaxed": 0.05}, {"member": "In:Ga:Zn = 2:1:2, cooled at 10 K/ps", "note": "Over 24 of 28 sites, with a standard error of about 0.07. It leaves out the 1 at which r²SCAN traps nothing, and so is probably too deep for the film as a whole. At 3 of those 24 sites it rests on a form that is shallow in r²SCAN, with a filled level over the conduction edge or within 0.3 eV of it, and half or more of such forms ionised in a larger cell.", "r²SCAN": 0.68, "HSE06": 0.5, "DD-PBE0": 0.15, "HISS": 0.23, "HSE06, relaxed": 0.47}, {"member": "In:Ga:Zn = 3:1:2, cooled at 10 K/ps", "note": "Over 21 of 28 sites, with a standard error of about 0.07. It leaves out the 4 at which r²SCAN traps nothing, and so is probably too deep for the film as a whole. At 7 of those 21 sites it rests on a form that is shallow in r²SCAN, with a filled level over the conduction edge or within 0.3 eV of it, and half or more of such forms ionised in a larger cell.", "r²SCAN": 0.69, "HSE06": 0.51, "DD-PBE0": 0.18, "HISS": 0.23, "HSE06, relaxed": 0.47}], "agreement": {"margin": 0.1, "all methods": {"on_each_member's_sign": {"agree": 2, "disagree": 3}, "on_each_pair's_order": {"agree": 7, "disagree": 0, "too_close_to_tell": 3}}, "HSE06 against r²SCAN": {"on_each_member's_sign": {"agree": 2, "disagree": 0, "too_close_to_tell": 3}, "on_each_pair's_order": {"agree": 7, "disagree": 0, "too_close_to_tell": 3}, "mean_difference": -0.206, "mean_absolute_difference_as_percent_of_the_mean_size": 51.2, "mean_absolute_difference_in_changes_between_members_as_percent_of_their_mean_size": 10.2}, "DD-PBE0 against r²SCAN": {"on_each_member's_sign": {"agree": 2, "disagree": 3}, "on_each_pair's_order": {"agree": 7, "disagree": 0, "too_close_to_tell": 3}, "mean_difference": -0.604, "mean_absolute_difference_as_percent_of_the_mean_size": 150.2, "mean_absolute_difference_in_changes_between_members_as_percent_of_their_mean_size": 33.8}, "HISS against r²SCAN": {"on_each_member's_sign": {"agree": 2, "disagree": 3}, "on_each_pair's_order": {"agree": 7, "disagree": 0, "too_close_to_tell": 3}, "mean_difference": -0.484, "mean_absolute_difference_as_percent_of_the_mean_size": 120.4, "mean_absolute_difference_in_changes_between_members_as_percent_of_their_mean_size": 12.7}, "HSE06, relaxed against r²SCAN": {"on_each_member's_sign": {"agree": 2, "disagree": 1, "too_close_to_tell": 2}, "on_each_pair's_order": {"agree": 7, "disagree": 0, "too_close_to_tell": 3}, "mean_difference": -0.236, "mean_absolute_difference_as_percent_of_the_mean_size": 58.7, "mean_absolute_difference_in_changes_between_members_as_percent_of_their_mean_size": 8.3}}}, {"quantity": "the mean over sites of the level (+2/0) from the conduction edge with both charges at the chosen site, before any settling elsewhere, in eV", "methods_and_checks": ["Plane-wave PAW DFT, in periodic amorphous cells of about 72 metal atoms that a learned potential quenched and r²SCAN relaxed. r²SCAN found the structures, and the hybrids are single points there. DD-PBE0 has 1/ε∞ of exact exchange, and HISS is a double range-separated hybrid. \"HSE06, relaxed\" is no single point, but has each structure converged again in HSE06. At each charge DFT relaxed starting structures about the site, and for a full shell that stayed there a learned potential proposed more. The lowest form at the site was taken, which needn't be the lowest in the cell. Where hops were searched, it then settled, step by step, into any lower minimum that it reaches with its electrons kept, either over less than 0.2 eV or, if that minimum is no hop away, by a way no higher than its lowest hop. Values are for the settled form unless they say otherwise. A vacancy lies at that O site of the perfect film which is left over when all O are matched to those by the least movement, so it can move while trapped electrons stay on some of the same metals. An ionised one often settles at another site, and its main level then includes that move. Annealing, which wasn't done, would let an ionised one find lower sites and the glass close up further about it, and so raise its levels. A formation energy has the Fermi level at the conduction edge, counts O from ½O₂ and H from ½H₂ at rest, and has Kumagai and Oba's correction for a charge's images. A level (q/q′) is the Fermi level at which those charges tie. Levels are counted from the same method's conduction edge in the perfect cell, with its atoms at rest, so a negative one is in the gap and a positive one in the band. A site that has no such form, as one that traps nothing, has no value. Two sites of a cell that give the same values, as where they lead to one form, count once. The methods share their sites, so they can agree on a difference that is only the sites' scatter, and the margin is only about one standard error of a difference. From each method's conduction edge, 29 levels lay on average 0.57 eV higher in r²SCAN than in the RPA with G₀W₀'s edge, and 0.40 higher in HSE06 (19 and 14% of G₀W₀'s gap). DD-PBE0's and HISS's differed from the RPA's by 2 and 5% of it (root mean squares), though their gaps are 17% wider. In a larger sample r²SCAN's offset from the RPA was about 60% greater in Ga₂O₃ than in In-rich films, and HSE06's 35% (from seven and eight levels), so both probably understate a fall in levels with Ga. Shallow forms may ionise in a larger cell, and are commonest in films with little Ga. We found no measured thermodynamic level or formation energy of this defect in an amorphous film, so those and their trends with composition are unchecked. In crystalline ZnO, each method makes the vacancy deep, with no stable +1 charge, as is observed. Its filled level's depth there was 32% (1.0 eV) less than its absorption peak's energy in HSE06, which misses our bar of 0.8 eV, and 9 to 11% less in DD-PBE0 and HISS. With no bar set, 53 neutral vacancies' filled levels in amorphous InGaZnO₄ were compared with the mean optical depths of states in two sorts of transistor, which were put down to vacancies only by comparison with DFT. On average HSE06's were 17 and 31% too shallow, DD-PBE0's 36 and 13% too deep, and HISS's within 15%. HSE06's gap of amorphous InGaZnO₄ is 21% under measured ones, and DD-PBE0's and HISS's are 8 to 9% over."], "members": [{"member": "In:Ga:Zn = 0:1:2, cooled at 30 K/ps", "note": "Over 26 of 28 sites, with a standard error of about 0.05.", "r²SCAN": -0.16, "HSE06": -0.43, "DD-PBE0": -0.92, "HISS": -0.76, "HSE06, relaxed": -0.45}, {"member": "In:Ga:Zn = 1:3:6, cooled at 10 K/ps", "note": "Over 30 of 32 sites, with a standard error of about 0.06. At 3 of those 30 sites it rests on a form that is shallow in r²SCAN, with a filled level over the conduction edge or within 0.3 eV of it, and half or more of such forms ionised in a larger cell.", "r²SCAN": 0.01, "HSE06": -0.24, "DD-PBE0": -0.67, "HISS": -0.54, "HSE06, relaxed": -0.26}, {"member": "In:Ga:Zn = 1:1:2, cooled at 30 K/ps", "note": "Over 29 of 32 sites, with a standard error of about 0.05. At 1 of those 29 sites it rests on a form that is shallow in r²SCAN, with a filled level over the conduction edge or within 0.3 eV of it, and half or more of such forms ionised in a larger cell.", "r²SCAN": 0.09, "HSE06": -0.12, "DD-PBE0": -0.53, "HISS": -0.42, "HSE06, relaxed": -0.15}, {"member": "In:Ga:Zn = 2:1:2, cooled at 10 K/ps", "note": "Over 24 of 28 sites, with a standard error of about 0.06. It leaves out the 1 at which r²SCAN traps nothing, and so is probably too deep for the film as a whole. At 5 of those 24 sites it rests on a form that is shallow in r²SCAN, with a filled level over the conduction edge or within 0.3 eV of it, and half or more of such forms ionised in a larger cell.", "r²SCAN": 0.18, "HSE06": -0.01, "DD-PBE0": -0.36, "HISS": -0.31, "HSE06, relaxed": -0.04}, {"member": "In:Ga:Zn = 3:1:2, cooled at 10 K/ps", "note": "Over 24 of 28 sites, with a standard error of about 0.07. It leaves out the 4 at which r²SCAN traps nothing, and so is probably too deep for the film as a whole. At 8 of those 24 sites it rests on a form that is shallow in r²SCAN, with a filled level over the conduction edge or within 0.3 eV of it, and half or more of such forms ionised in a larger cell.", "r²SCAN": 0.35, "HSE06": 0.17, "DD-PBE0": -0.17, "HISS": -0.13, "HSE06, relaxed": 0.13}], "agreement": {"margin": 0.1, "all methods": {"on_each_member's_sign": {"agree": 1, "disagree": 2, "too_close_to_tell": 2}, "on_each_pair's_order": {"agree": 8, "disagree": 0, "too_close_to_tell": 2}}, "HSE06 against r²SCAN": {"on_each_member's_sign": {"agree": 2, "disagree": 0, "too_close_to_tell": 3}, "on_each_pair's_order": {"agree": 8, "disagree": 0, "too_close_to_tell": 2}, "mean_difference": -0.22, "mean_absolute_difference_as_percent_of_the_mean_size": 139.2, "mean_absolute_difference_in_changes_between_members_as_percent_of_their_mean_size": 20.2}, "DD-PBE0 against r²SCAN": {"on_each_member's_sign": {"agree": 1, "disagree": 2, "too_close_to_tell": 2}, "on_each_pair's_order": {"agree": 8, "disagree": 0, "too_close_to_tell": 2}, "mean_difference": -0.624, "mean_absolute_difference_as_percent_of_the_mean_size": 394.9, "mean_absolute_difference_in_changes_between_members_as_percent_of_their_mean_size": 52.1}, "HISS against r²SCAN": {"on_each_member's_sign": {"agree": 1, "disagree": 2, "too_close_to_tell": 2}, "on_each_pair's_order": {"agree": 8, "disagree": 0, "too_close_to_tell": 2}, "mean_difference": -0.526, "mean_absolute_difference_as_percent_of_the_mean_size": 332.9, "mean_absolute_difference_in_changes_between_members_as_percent_of_their_mean_size": 25.2}, "HSE06, relaxed against r²SCAN": {"on_each_member's_sign": {"agree": 2, "disagree": 0, "too_close_to_tell": 3}, "on_each_pair's_order": {"agree": 8, "disagree": 0, "too_close_to_tell": 2}, "mean_difference": -0.248, "mean_absolute_difference_as_percent_of_the_mean_size": 157.0, "mean_absolute_difference_in_changes_between_members_as_percent_of_their_mean_size": 16.0}}}, {"quantity": "the mean over sites of the formation energy at charge +2, in eV", "methods_and_checks": ["Plane-wave PAW DFT, in periodic amorphous cells of about 72 metal atoms that a learned potential quenched and r²SCAN relaxed. r²SCAN found the structures, and the hybrids are single points there. DD-PBE0 has 1/ε∞ of exact exchange, and HISS is a double range-separated hybrid. \"HSE06, relaxed\" is no single point, but has each structure converged again in HSE06. At each charge DFT relaxed starting structures about the site, and for a full shell that stayed there a learned potential proposed more. The lowest form at the site was taken, which needn't be the lowest in the cell. Where hops were searched, it then settled, step by step, into any lower minimum that it reaches with its electrons kept, either over less than 0.2 eV or, if that minimum is no hop away, by a way no higher than its lowest hop. Values are for the settled form unless they say otherwise. A vacancy lies at that O site of the perfect film which is left over when all O are matched to those by the least movement, so it can move while trapped electrons stay on some of the same metals. An ionised one often settles at another site, and its main level then includes that move. Annealing, which wasn't done, would let an ionised one find lower sites and the glass close up further about it, and so raise its levels. A formation energy has the Fermi level at the conduction edge, counts O from ½O₂ and H from ½H₂ at rest, and has Kumagai and Oba's correction for a charge's images. A level (q/q′) is the Fermi level at which those charges tie. Levels are counted from the same method's conduction edge in the perfect cell, with its atoms at rest, so a negative one is in the gap and a positive one in the band. A site that has no such form, as one that traps nothing, has no value. Two sites of a cell that give the same values, as where they lead to one form, count once. The methods share their sites, so they can agree on a difference that is only the sites' scatter, and the margin is only about one standard error of a difference. From each method's conduction edge, 29 levels lay on average 0.57 eV higher in r²SCAN than in the RPA with G₀W₀'s edge, and 0.40 higher in HSE06 (19 and 14% of G₀W₀'s gap). DD-PBE0's and HISS's differed from the RPA's by 2 and 5% of it (root mean squares), though their gaps are 17% wider. In a larger sample r²SCAN's offset from the RPA was about 60% greater in Ga₂O₃ than in In-rich films, and HSE06's 35% (from seven and eight levels), so both probably understate a fall in levels with Ga. Shallow forms may ionise in a larger cell, and are commonest in films with little Ga. We found no measured thermodynamic level or formation energy of this defect in an amorphous film, so those and their trends with composition are unchecked. In crystalline ZnO, each method makes the vacancy deep, with no stable +1 charge, as is observed. Its filled level's depth there was 32% (1.0 eV) less than its absorption peak's energy in HSE06, which misses our bar of 0.8 eV, and 9 to 11% less in DD-PBE0 and HISS. With no bar set, 53 neutral vacancies' filled levels in amorphous InGaZnO₄ were compared with the mean optical depths of states in two sorts of transistor, which were put down to vacancies only by comparison with DFT. On average HSE06's were 17 and 31% too shallow, DD-PBE0's 36 and 13% too deep, and HISS's within 15%. HSE06's gap of amorphous InGaZnO₄ is 21% under measured ones, and DD-PBE0's and HISS's are 8 to 9% over."], "members": [{"member": "In:Ga:Zn = 0:1:2, cooled at 30 K/ps", "note": "Over 28 of 28 sites, with a standard error of about 0.12.", "r²SCAN": 3.75, "HSE06": 4.12, "DD-PBE0": 5.2, "HISS": 5.15, "HSE06, relaxed": 4.14}, {"member": "In:Ga:Zn = 1:3:6, cooled at 10 K/ps", "note": "Over 30 of 32 sites, with a standard error of about 0.12.", "r²SCAN": 3.46, "HSE06": 3.78, "DD-PBE0": 4.73, "HISS": 4.77, "HSE06, relaxed": 3.83}, {"member": "In:Ga:Zn = 1:1:2, cooled at 30 K/ps", "note": "Over 31 of 32 sites, with a standard error of about 0.11.", "r²SCAN": 3.25, "HSE06": 3.52, "DD-PBE0": 4.4, "HISS": 4.58, "HSE06, relaxed": 3.58}, {"member": "In:Ga:Zn = 2:1:2, cooled at 10 K/ps", "note": "Over 28 of 28 sites, with a standard error of about 0.12.", "r²SCAN": 2.55, "HSE06": 2.71, "DD-PBE0": 3.45, "HISS": 3.69, "HSE06, relaxed": 2.76}, {"member": "In:Ga:Zn = 3:1:2, cooled at 10 K/ps", "note": "Over 27 of 28 sites, with a standard error of about 0.12.", "r²SCAN": 2.45, "HSE06": 2.58, "DD-PBE0": 3.28, "HISS": 3.6, "HSE06, relaxed": 2.65}], "agreement": {"margin": 0.18, "all methods": {"on_each_member's_sign": {"agree": 5, "disagree": 0}, "on_each_pair's_order": {"agree": 9, "disagree": 0, "too_close_to_tell": 1}}, "HSE06 against r²SCAN": {"on_each_member's_sign": {"agree": 5, "disagree": 0}, "on_each_pair's_order": {"agree": 9, "disagree": 0, "too_close_to_tell": 1}, "mean_difference": 0.25, "mean_absolute_difference_as_percent_of_the_mean_size": 8.1, "mean_absolute_difference_in_changes_between_members_as_percent_of_their_mean_size": 18.2}, "DD-PBE0 against r²SCAN": {"on_each_member's_sign": {"agree": 5, "disagree": 0}, "on_each_pair's_order": {"agree": 9, "disagree": 0, "too_close_to_tell": 1}, "mean_difference": 1.12, "mean_absolute_difference_as_percent_of_the_mean_size": 36.2, "mean_absolute_difference_in_changes_between_members_as_percent_of_their_mean_size": 45.9}, "HISS against r²SCAN": {"on_each_member's_sign": {"agree": 5, "disagree": 0}, "on_each_pair's_order": {"agree": 9, "disagree": 0, "too_close_to_tell": 1}, "mean_difference": 1.27, "mean_absolute_difference_as_percent_of_the_mean_size": 40.9, "mean_absolute_difference_in_changes_between_members_as_percent_of_their_mean_size": 19.9}, "HSE06, relaxed against r²SCAN": {"on_each_member's_sign": {"agree": 5, "disagree": 0}, "on_each_pair's_order": {"agree": 9, "disagree": 0, "too_close_to_tell": 1}, "mean_difference": 0.3, "mean_absolute_difference_as_percent_of_the_mean_size": 9.7, "mean_absolute_difference_in_changes_between_members_as_percent_of_their_mean_size": 15.4}}}, {"quantity": "the mean over sites of the formation energy at charge 0, in eV", "methods_and_checks": ["Plane-wave PAW DFT, in periodic amorphous cells of about 72 metal atoms that a learned potential quenched and r²SCAN relaxed. r²SCAN found the structures, and the hybrids are single points there. DD-PBE0 has 1/ε∞ of exact exchange, and HISS is a double range-separated hybrid. \"HSE06, relaxed\" is no single point, but has each structure converged again in HSE06. At each charge DFT relaxed starting structures about the site, and for a full shell that stayed there a learned potential proposed more. The lowest form at the site was taken, which needn't be the lowest in the cell. Where hops were searched, it then settled, step by step, into any lower minimum that it reaches with its electrons kept, either over less than 0.2 eV or, if that minimum is no hop away, by a way no higher than its lowest hop. Values are for the settled form unless they say otherwise. A vacancy lies at that O site of the perfect film which is left over when all O are matched to those by the least movement, so it can move while trapped electrons stay on some of the same metals. An ionised one often settles at another site, and its main level then includes that move. Annealing, which wasn't done, would let an ionised one find lower sites and the glass close up further about it, and so raise its levels. A formation energy has the Fermi level at the conduction edge, counts O from ½O₂ and H from ½H₂ at rest, and has Kumagai and Oba's correction for a charge's images. A level (q/q′) is the Fermi level at which those charges tie. Levels are counted from the same method's conduction edge in the perfect cell, with its atoms at rest, so a negative one is in the gap and a positive one in the band. A site that has no such form, as one that traps nothing, has no value. Two sites of a cell that give the same values, as where they lead to one form, count once. The methods share their sites, so they can agree on a difference that is only the sites' scatter, and the margin is only about one standard error of a difference. From each method's conduction edge, 29 levels lay on average 0.57 eV higher in r²SCAN than in the RPA with G₀W₀'s edge, and 0.40 higher in HSE06 (19 and 14% of G₀W₀'s gap). DD-PBE0's and HISS's differed from the RPA's by 2 and 5% of it (root mean squares), though their gaps are 17% wider. In a larger sample r²SCAN's offset from the RPA was about 60% greater in Ga₂O₃ than in In-rich films, and HSE06's 35% (from seven and eight levels), so both probably understate a fall in levels with Ga. Shallow forms may ionise in a larger cell, and are commonest in films with little Ga. We found no measured thermodynamic level or formation energy of this defect in an amorphous film, so those and their trends with composition are unchecked. In crystalline ZnO, each method makes the vacancy deep, with no stable +1 charge, as is observed. Its filled level's depth there was 32% (1.0 eV) less than its absorption peak's energy in HSE06, which misses our bar of 0.8 eV, and 9 to 11% less in DD-PBE0 and HISS. With no bar set, 53 neutral vacancies' filled levels in amorphous InGaZnO₄ were compared with the mean optical depths of states in two sorts of transistor, which were put down to vacancies only by comparison with DFT. On average HSE06's were 17 and 31% too shallow, DD-PBE0's 36 and 13% too deep, and HISS's within 15%. HSE06's gap of amorphous InGaZnO₄ is 21% under measured ones, and DD-PBE0's and HISS's are 8 to 9% over."], "members": [{"member": "In:Ga:Zn = 0:1:2, cooled at 30 K/ps", "note": "Over 28 of 28 sites, with a standard error of about 0.06.", "r²SCAN": 3.82, "HSE06": 3.67, "DD-PBE0": 3.77, "HISS": 4.08, "HSE06, relaxed": 3.66}, {"member": "In:Ga:Zn = 1:3:6, cooled at 10 K/ps", "note": "Over 32 of 32 sites, with a standard error of about 0.05. At 3 of those 32 sites it rests on a form that is shallow in r²SCAN, with a filled level over the conduction edge or within 0.3 eV of it, and half or more of such forms ionised in a larger cell.", "r²SCAN": 3.81, "HSE06": 3.66, "DD-PBE0": 3.74, "HISS": 4.09, "HSE06, relaxed": 3.65}, {"member": "In:Ga:Zn = 1:1:2, cooled at 30 K/ps", "note": "Over 31 of 32 sites, with a standard error of about 0.07. At 1 of those 31 sites it rests on a form that is shallow in r²SCAN, with a filled level over the conduction edge or within 0.3 eV of it, and half or more of such forms ionised in a larger cell.", "r²SCAN": 3.64, "HSE06": 3.48, "DD-PBE0": 3.56, "HISS": 3.95, "HSE06, relaxed": 3.48}, {"member": "In:Ga:Zn = 2:1:2, cooled at 10 K/ps", "note": "Over 27 of 28 sites, with a standard error of about 0.07. At 5 of those 27 sites it rests on a form that is shallow in r²SCAN, with a filled level over the conduction edge or within 0.3 eV of it, and half or more of such forms ionised in a larger cell.", "r²SCAN": 3.67, "HSE06": 3.47, "DD-PBE0": 3.51, "HISS": 3.9, "HSE06, relaxed": 3.46}, {"member": "In:Ga:Zn = 3:1:2, cooled at 10 K/ps", "note": "Over 24 of 28 sites, with a standard error of about 0.08. At 8 of those 24 sites it rests on a form that is shallow in r²SCAN, with a filled level over the conduction edge or within 0.3 eV of it, and half or more of such forms ionised in a larger cell.", "r²SCAN": 3.51, "HSE06": 3.28, "DD-PBE0": 3.32, "HISS": 3.73, "HSE06, relaxed": 3.28}], "agreement": {"margin": 0.11, "all methods": {"on_each_member's_sign": {"agree": 5, "disagree": 0}, "on_each_pair's_order": {"agree": 8, "disagree": 0, "too_close_to_tell": 2}}, "HSE06 against r²SCAN": {"on_each_member's_sign": {"agree": 5, "disagree": 0}, "on_each_pair's_order": {"agree": 8, "disagree": 0, "too_close_to_tell": 2}, "mean_difference": -0.178, "mean_absolute_difference_as_percent_of_the_mean_size": 4.8, "mean_absolute_difference_in_changes_between_members_as_percent_of_their_mean_size": 26.6}, "DD-PBE0 against r²SCAN": {"on_each_member's_sign": {"agree": 5, "disagree": 0}, "on_each_pair's_order": {"agree": 8, "disagree": 0, "too_close_to_tell": 2}, "mean_difference": -0.11, "mean_absolute_difference_as_percent_of_the_mean_size": 3.0, "mean_absolute_difference_in_changes_between_members_as_percent_of_their_mean_size": 46.8}, "HISS against r²SCAN": {"on_each_member's_sign": {"agree": 5, "disagree": 0}, "on_each_pair's_order": {"agree": 8, "disagree": 0, "too_close_to_tell": 2}, "mean_difference": 0.26, "mean_absolute_difference_as_percent_of_the_mean_size": 7.0, "mean_absolute_difference_in_changes_between_members_as_percent_of_their_mean_size": 29.1}, "HSE06, relaxed against r²SCAN": {"on_each_member's_sign": {"agree": 5, "disagree": 0}, "on_each_pair's_order": {"agree": 8, "disagree": 0, "too_close_to_tell": 2}, "mean_difference": -0.184, "mean_absolute_difference_as_percent_of_the_mean_size": 5.0, "mean_absolute_difference_in_changes_between_members_as_percent_of_their_mean_size": 24.1}}}, {"quantity": "the mean over sites of the trapped electrons' Kohn–Sham level, where it's the highest filled one, at charge 0, from the conduction edge, in eV", "methods_and_checks": ["Plane-wave PAW DFT, in periodic amorphous cells of about 72 metal atoms that a learned potential quenched and r²SCAN relaxed. r²SCAN found the structures, and the hybrids are single points there. DD-PBE0 has 1/ε∞ of exact exchange, and HISS is a double range-separated hybrid. \"HSE06, relaxed\" is no single point, but has each structure converged again in HSE06. At each charge DFT relaxed starting structures about the site, and for a full shell that stayed there a learned potential proposed more. The lowest form at the site was taken, which needn't be the lowest in the cell. Where hops were searched, it then settled, step by step, into any lower minimum that it reaches with its electrons kept, either over less than 0.2 eV or, if that minimum is no hop away, by a way no higher than its lowest hop. Values are for the settled form unless they say otherwise. A vacancy lies at that O site of the perfect film which is left over when all O are matched to those by the least movement, so it can move while trapped electrons stay on some of the same metals. An ionised one often settles at another site, and its main level then includes that move. Annealing, which wasn't done, would let an ionised one find lower sites and the glass close up further about it, and so raise its levels. A formation energy has the Fermi level at the conduction edge, counts O from ½O₂ and H from ½H₂ at rest, and has Kumagai and Oba's correction for a charge's images. A level (q/q′) is the Fermi level at which those charges tie. Levels are counted from the same method's conduction edge in the perfect cell, with its atoms at rest, so a negative one is in the gap and a positive one in the band. A site that has no such form, as one that traps nothing, has no value. Two sites of a cell that give the same values, as where they lead to one form, count once. The methods share their sites, so they can agree on a difference that is only the sites' scatter, and the margin is only about one standard error of a difference. From each method's conduction edge, 29 levels lay on average 0.57 eV higher in r²SCAN than in the RPA with G₀W₀'s edge, and 0.40 higher in HSE06 (19 and 14% of G₀W₀'s gap). DD-PBE0's and HISS's differed from the RPA's by 2 and 5% of it (root mean squares), though their gaps are 17% wider. In a larger sample r²SCAN's offset from the RPA was about 60% greater in Ga₂O₃ than in In-rich films, and HSE06's 35% (from seven and eight levels), so both probably understate a fall in levels with Ga. Shallow forms may ionise in a larger cell, and are commonest in films with little Ga. We found no measured thermodynamic level or formation energy of this defect in an amorphous film, so those and their trends with composition are unchecked. In crystalline ZnO, each method makes the vacancy deep, with no stable +1 charge, as is observed. Its filled level's depth there was 32% (1.0 eV) less than its absorption peak's energy in HSE06, which misses our bar of 0.8 eV, and 9 to 11% less in DD-PBE0 and HISS. With no bar set, 53 neutral vacancies' filled levels in amorphous InGaZnO₄ were compared with the mean optical depths of states in two sorts of transistor, which were put down to vacancies only by comparison with DFT. On average HSE06's were 17 and 31% too shallow, DD-PBE0's 36 and 13% too deep, and HISS's within 15%. HSE06's gap of amorphous InGaZnO₄ is 21% under measured ones, and DD-PBE0's and HISS's are 8 to 9% over."], "members": [{"member": "In:Ga:Zn = 0:1:2, cooled at 30 K/ps", "note": "Over 26 of 28 sites, with a standard error of about 0.07. It leaves out any site whose level is buried in the valence band in one of these methods, and so may be too shallow.", "r²SCAN": -1.09, "HSE06": -1.85, "DD-PBE0": -2.93, "HISS": -2.43, "HSE06, relaxed": -1.86}, {"member": "In:Ga:Zn = 1:3:6, cooled at 10 K/ps", "note": "Over 31 of 32 sites, with a standard error of about 0.08. It leaves out any site whose level is buried in the valence band in one of these methods, and so may be too shallow. At 3 of those 31 sites it rests on a form that is shallow in r²SCAN, with a filled level over the conduction edge or within 0.3 eV of it, and half or more of such forms ionised in a larger cell.", "r²SCAN": -0.99, "HSE06": -1.7, "DD-PBE0": -2.65, "HISS": -2.26, "HSE06, relaxed": -1.71}, {"member": "In:Ga:Zn = 1:1:2, cooled at 30 K/ps", "note": "Over 30 of 32 sites, with a standard error of about 0.06. It leaves out any site whose level is buried in the valence band in one of these methods, and so may be too shallow. At 1 of those 30 sites it rests on a form that is shallow in r²SCAN, with a filled level over the conduction edge or within 0.3 eV of it, and half or more of such forms ionised in a larger cell.", "r²SCAN": -0.83, "HSE06": -1.49, "DD-PBE0": -2.38, "HISS": -2.04, "HSE06, relaxed": -1.53}, {"member": "In:Ga:Zn = 2:1:2, cooled at 10 K/ps", "note": "Over 26 of 28 sites, with a standard error of about 0.07. It leaves out any site whose level is buried in the valence band in one of these methods, and so may be too shallow. At 5 of those 26 sites it rests on a form that is shallow in r²SCAN, with a filled level over the conduction edge or within 0.3 eV of it, and half or more of such forms ionised in a larger cell.", "r²SCAN": -0.61, "HSE06": -1.18, "DD-PBE0": -1.94, "HISS": -1.7, "HSE06, relaxed": -1.26}, {"member": "In:Ga:Zn = 3:1:2, cooled at 10 K/ps", "note": "Over 24 of 28 sites, with a standard error of about 0.07. It leaves out any site whose level is buried in the valence band in one of these methods, and so may be too shallow. At 8 of those 24 sites it rests on a form that is shallow in r²SCAN, with a filled level over the conduction edge or within 0.3 eV of it, and half or more of such forms ionised in a larger cell.", "r²SCAN": -0.49, "HSE06": -1.03, "DD-PBE0": -1.74, "HISS": -1.51, "HSE06, relaxed": -1.13}], "agreement": {"margin": 0.11, "all methods": {"on_each_member's_sign": {"agree": 5, "disagree": 0}, "on_each_pair's_order": {"agree": 9, "disagree": 0, "too_close_to_tell": 1}}, "HSE06 against r²SCAN": {"on_each_member's_sign": {"agree": 5, "disagree": 0}, "on_each_pair's_order": {"agree": 9, "disagree": 0, "too_close_to_tell": 1}, "mean_difference": -0.648, "mean_absolute_difference_as_percent_of_the_mean_size": 80.8, "mean_absolute_difference_in_changes_between_members_as_percent_of_their_mean_size": 36.7}, "DD-PBE0 against r²SCAN": {"on_each_member's_sign": {"agree": 5, "disagree": 0}, "on_each_pair's_order": {"agree": 9, "disagree": 0, "too_close_to_tell": 1}, "mean_difference": -1.53, "mean_absolute_difference_as_percent_of_the_mean_size": 190.3, "mean_absolute_difference_in_changes_between_members_as_percent_of_their_mean_size": 95.6}, "HISS against r²SCAN": {"on_each_member's_sign": {"agree": 5, "disagree": 0}, "on_each_pair's_order": {"agree": 9, "disagree": 0, "too_close_to_tell": 1}, "mean_difference": -1.19, "mean_absolute_difference_as_percent_of_the_mean_size": 147.9, "mean_absolute_difference_in_changes_between_members_as_percent_of_their_mean_size": 51.9}, "HSE06, relaxed against r²SCAN": {"on_each_member's_sign": {"agree": 5, "disagree": 0}, "on_each_pair's_order": {"agree": 9, "disagree": 0, "too_close_to_tell": 1}, "mean_difference": -0.696, "mean_absolute_difference_as_percent_of_the_mean_size": 86.8, "mean_absolute_difference_in_changes_between_members_as_percent_of_their_mean_size": 20.9}}}, {"quantity": "the mean over sites of the barrier of the lowest hop found at charge +2 (the vacancy moves), in eV", "methods_and_checks": ["Plane-wave PAW DFT, in periodic amorphous cells of about 72 metal atoms that a learned potential quenched and r²SCAN relaxed. r²SCAN found the structures, and the hybrids are single points there. DD-PBE0 has 1/ε∞ of exact exchange, and HISS is a double range-separated hybrid. \"HSE06, relaxed\" is no single point, but has each structure converged again in HSE06. At each charge DFT relaxed starting structures about the site, and for a full shell that stayed there a learned potential proposed more. The lowest form at the site was taken, which needn't be the lowest in the cell. Where hops were searched, it then settled, step by step, into any lower minimum that it reaches with its electrons kept, either over less than 0.2 eV or, if that minimum is no hop away, by a way no higher than its lowest hop. Values are for the settled form unless they say otherwise. A vacancy lies at that O site of the perfect film which is left over when all O are matched to those by the least movement, so it can move while trapped electrons stay on some of the same metals. An ionised one often settles at another site, and its main level then includes that move. Annealing, which wasn't done, would let an ionised one find lower sites and the glass close up further about it, and so raise its levels. A hop moves an O or H by over 1.5 Å to another site, or changes what an H is bonded to. It keeps any trapped electrons at every minimum and saddle on its way, and in r²SCAN has a barrier back of at least 0.15 eV. Its barrier is r²SCAN's highest saddle over the start, with no zero-point energy or correction for images. Where it has several, those within 0.1 eV of that one were tested too, and some lower ones, as where its prefactor is large. Its rate adds the waiting time over any of them that lengthens the wait by a quarter or more in some method. An untested one may still be the slowest. A rate is along that one way, and counts no time in any minimum but the start. A hop's end may fall further. A single hop may be undone, so these aren't the activation energies of diffusion. A hop is a site's lowest of its sort in r²SCAN, even where the defect would sooner ionise. A site has no value where none of that sort was converged, and may have none where its search suggests a lower one, so those that have one needn't be typical. Nor has it one in a method in which the hop is shallow, with a filled level at its start or a counted saddle over the conduction edge or within 0.3 eV of it. Two sites of a cell that give the same values, as where they lead to one form, count once. The methods share their sites, so they can agree on a difference that is only the sites' scatter, and the margin is only about one standard error of a difference. Against the RPA at the same structures, 36 barriers of defects with H were on average 12% lower in r²SCAN, and 7 to 8% in HSE06 and DD-PBE0, while HISS's scattered by 12%. For 24 of bare vacancies, the root mean square difference was 5% in HSE06 and DD-PBE0, 10% in r²SCAN and 14% in HISS. Converged again in cells eight times as large, in r²SCAN at the lower cutoff, 61 barriers moved by 0.10 eV (root mean square; 12% of their mean), and most where the defect rearranges the film widely. Nine more had saddles whose filled level lay over r²SCAN's conduction edge or within 0.3 eV of it, and at least four of those ionised. Even with their electrons kept at the defect, the nine fell by 25% on average (17% in HSE06 at those structures), and two by over 75%. We found no measured barrier or rate that is known to be this defect's, so these values are unchecked. Models of films' anneals and transistors' drift that were built on like calculations have missed their tests against measurements."], "members": [{"member": "In:Ga:Zn = 0:1:2, cooled at 30 K/ps", "note": "Over 27 of 28 sites, with a standard error of about 0.06.", "r²SCAN": 0.68, "HSE06": 0.7, "DD-PBE0": 0.71, "HISS": 0.72, "HSE06, relaxed": 0.7}, {"member": "In:Ga:Zn = 1:3:6, cooled at 10 K/ps", "note": "Over 27 of 32 sites, with a standard error of about 0.05.", "r²SCAN": 0.67, "HSE06": 0.71, "DD-PBE0": 0.73, "HISS": 0.79, "HSE06, relaxed": 0.71}, {"member": "In:Ga:Zn = 1:1:2, cooled at 30 K/ps", "note": "Over 30 of 32 sites, with a standard error of about 0.06.", "r²SCAN": 0.64, "HSE06": 0.66, "DD-PBE0": 0.68, "HISS": 0.73, "HSE06, relaxed": 0.66}, {"member": "In:Ga:Zn = 2:1:2, cooled at 10 K/ps", "note": "Over 26 of 28 sites, with a standard error of about 0.07.", "r²SCAN": 0.58, "HSE06": 0.63, "DD-PBE0": 0.64, "HISS": 0.71, "HSE06, relaxed": 0.64}, {"member": "In:Ga:Zn = 3:1:2, cooled at 10 K/ps", "note": "Over 26 of 28 sites, with a standard error of about 0.05.", "r²SCAN": 0.58, "HSE06": 0.61, "DD-PBE0": 0.62, "HISS": 0.68, "HSE06, relaxed": 0.61}], "agreement": {"margin": 0.1, "all methods": {"on_each_member's_sign": {"agree": 5, "disagree": 0}, "on_each_pair's_order": {"agree": 0, "disagree": 0, "too_close_to_tell": 10}}, "HSE06 against r²SCAN": {"on_each_member's_sign": {"agree": 5, "disagree": 0}, "on_each_pair's_order": {"agree": 0, "disagree": 0, "too_close_to_tell": 10}, "mean_difference": 0.032, "mean_absolute_difference_as_percent_of_the_mean_size": 5.1, "mean_absolute_difference_in_changes_between_members_as_percent_of_their_mean_size": null}, "DD-PBE0 against r²SCAN": {"on_each_member's_sign": {"agree": 5, "disagree": 0}, "on_each_pair's_order": {"agree": 0, "disagree": 0, "too_close_to_tell": 10}, "mean_difference": 0.046, "mean_absolute_difference_as_percent_of_the_mean_size": 7.3, "mean_absolute_difference_in_changes_between_members_as_percent_of_their_mean_size": null}, "HISS against r²SCAN": {"on_each_member's_sign": {"agree": 5, "disagree": 0}, "on_each_pair's_order": {"agree": 0, "disagree": 0, "too_close_to_tell": 10}, "mean_difference": 0.096, "mean_absolute_difference_as_percent_of_the_mean_size": 15.2, "mean_absolute_difference_in_changes_between_members_as_percent_of_their_mean_size": null}, "HSE06, relaxed against r²SCAN": {"on_each_member's_sign": {"agree": 5, "disagree": 0}, "on_each_pair's_order": {"agree": 0, "disagree": 0, "too_close_to_tell": 10}, "mean_difference": 0.034, "mean_absolute_difference_as_percent_of_the_mean_size": 5.4, "mean_absolute_difference_in_changes_between_members_as_percent_of_their_mean_size": null}}}, {"quantity": "the mean over sites of log10 of the rate per second of the lowest hop found at charge +2 (the vacancy moves), at 400 °C", "methods_and_checks": ["Plane-wave PAW DFT, in periodic amorphous cells of about 72 metal atoms that a learned potential quenched and r²SCAN relaxed. r²SCAN found the structures, and the hybrids are single points there. DD-PBE0 has 1/ε∞ of exact exchange, and HISS is a double range-separated hybrid. \"HSE06, relaxed\" is no single point, but has each structure converged again in HSE06. At each charge DFT relaxed starting structures about the site, and for a full shell that stayed there a learned potential proposed more. The lowest form at the site was taken, which needn't be the lowest in the cell. Where hops were searched, it then settled, step by step, into any lower minimum that it reaches with its electrons kept, either over less than 0.2 eV or, if that minimum is no hop away, by a way no higher than its lowest hop. Values are for the settled form unless they say otherwise. A vacancy lies at that O site of the perfect film which is left over when all O are matched to those by the least movement, so it can move while trapped electrons stay on some of the same metals. An ionised one often settles at another site, and its main level then includes that move. Annealing, which wasn't done, would let an ionised one find lower sites and the glass close up further about it, and so raise its levels. A hop moves an O or H by over 1.5 Å to another site, or changes what an H is bonded to. It keeps any trapped electrons at every minimum and saddle on its way, and in r²SCAN has a barrier back of at least 0.15 eV. Its barrier is r²SCAN's highest saddle over the start, with no zero-point energy or correction for images. Where it has several, those within 0.1 eV of that one were tested too, and some lower ones, as where its prefactor is large. Its rate adds the waiting time over any of them that lengthens the wait by a quarter or more in some method. An untested one may still be the slowest. A rate is along that one way, and counts no time in any minimum but the start. A hop's end may fall further. A single hop may be undone, so these aren't the activation energies of diffusion. A hop is a site's lowest of its sort in r²SCAN, even where the defect would sooner ionise. A site has no value where none of that sort was converged, and may have none where its search suggests a lower one, so those that have one needn't be typical. Nor has it one in a method in which the hop is shallow, with a filled level at its start or a counted saddle over the conduction edge or within 0.3 eV of it. Rates are from harmonic transition-state theory with quantum modes and no thermal expansion, times Skodje and Truhlar's tunnelling factor for a parabolic barrier. A prefactor is one saddle's rate divided by exp(−barrier/kT), so it includes the zero-point energy, which the barrier leaves out. Every method's rate has r²SCAN's prefactor, in which any other mode within 15 cm⁻¹ of zero counts as 15. Two sites of a cell that give the same values, as where they lead to one form, count once. The methods share their sites, so they can agree on a difference that is only the sites' scatter, and the margin is only about one standard error of a difference. Against the RPA at the same structures, 36 barriers of defects with H were on average 12% lower in r²SCAN, and 7 to 8% in HSE06 and DD-PBE0, while HISS's scattered by 12%. For 24 of bare vacancies, the root mean square difference was 5% in HSE06 and DD-PBE0, 10% in r²SCAN and 14% in HISS. Converged again in cells eight times as large, in r²SCAN at the lower cutoff, 61 barriers moved by 0.10 eV (root mean square; 12% of their mean), and most where the defect rearranges the film widely. Nine more had saddles whose filled level lay over r²SCAN's conduction edge or within 0.3 eV of it, and at least four of those ionised. Even with their electrons kept at the defect, the nine fell by 25% on average (17% in HSE06 at those structures), and two by over 75%. We found no measured barrier or rate that is known to be this defect's, so these values are unchecked. Models of films' anneals and transistors' drift that were built on like calculations have missed their tests against measurements."], "members": [{"member": "In:Ga:Zn = 0:1:2, cooled at 30 K/ps", "note": "Over 26 of 28 sites, with a standard error of about 0.47. At 1 of the 28 sites the hop is too fast for the theory in some method, and the mean takes its formula's rate all the same, up to kT/h.", "r²SCAN": 7.9, "HSE06": 7.7, "DD-PBE0": 7.6, "HISS": 7.5, "HSE06, relaxed": 7.7}, {"member": "In:Ga:Zn = 1:3:6, cooled at 10 K/ps", "note": "Over 27 of 32 sites, with a standard error of about 0.39.", "r²SCAN": 8.1, "HSE06": 7.8, "DD-PBE0": 7.7, "HISS": 7.2, "HSE06, relaxed": 7.8}, {"member": "In:Ga:Zn = 1:1:2, cooled at 30 K/ps", "note": "Over 30 of 32 sites, with a standard error of about 0.35. At 1 of the 32 sites the hop is too fast for the theory in some method, and the mean takes its formula's rate all the same, up to kT/h.", "r²SCAN": 8.3, "HSE06": 8.1, "DD-PBE0": 8.1, "HISS": 7.7, "HSE06, relaxed": 8.1}, {"member": "In:Ga:Zn = 2:1:2, cooled at 10 K/ps", "note": "Over 24 of 28 sites, with a standard error of about 0.50.", "r²SCAN": 8.6, "HSE06": 8.2, "DD-PBE0": 8.1, "HISS": 7.5, "HSE06, relaxed": 8.1}, {"member": "In:Ga:Zn = 3:1:2, cooled at 10 K/ps", "note": "Over 26 of 28 sites, with a standard error of about 0.37. At 1 of the 28 sites the hop is too fast for the theory in some method, and the mean takes its formula's rate all the same, up to kT/h.", "r²SCAN": 8.5, "HSE06": 8.3, "DD-PBE0": 8.2, "HISS": 7.7, "HSE06, relaxed": 8.2}], "agreement": {"margin": 0.71, "all methods": {"on_each_member's_sign": {"agree": 5, "disagree": 0}, "on_each_pair's_order": {"agree": 0, "disagree": 0, "too_close_to_tell": 10}}, "HSE06 against r²SCAN": {"on_each_member's_sign": {"agree": 5, "disagree": 0}, "on_each_pair's_order": {"agree": 0, "disagree": 0, "too_close_to_tell": 10}, "mean_difference": -0.26, "mean_absolute_difference_as_percent_of_the_mean_size": 3.1, "mean_absolute_difference_in_changes_between_members_as_percent_of_their_mean_size": null}, "DD-PBE0 against r²SCAN": {"on_each_member's_sign": {"agree": 5, "disagree": 0}, "on_each_pair's_order": {"agree": 0, "disagree": 0, "too_close_to_tell": 10}, "mean_difference": -0.34, "mean_absolute_difference_as_percent_of_the_mean_size": 4.1, "mean_absolute_difference_in_changes_between_members_as_percent_of_their_mean_size": null}, "HISS against r²SCAN": {"on_each_member's_sign": {"agree": 5, "disagree": 0}, "on_each_pair's_order": {"agree": 0, "disagree": 0, "too_close_to_tell": 10}, "mean_difference": -0.76, "mean_absolute_difference_as_percent_of_the_mean_size": 9.2, "mean_absolute_difference_in_changes_between_members_as_percent_of_their_mean_size": null}, "HSE06, relaxed against r²SCAN": {"on_each_member's_sign": {"agree": 5, "disagree": 0}, "on_each_pair's_order": {"agree": 0, "disagree": 0, "too_close_to_tell": 10}, "mean_difference": -0.3, "mean_absolute_difference_as_percent_of_the_mean_size": 3.6, "mean_absolute_difference_in_changes_between_members_as_percent_of_their_mean_size": null}}}, {"quantity": "the mean over sites of the barrier of the lowest hop found at charge 0 (the vacancy moves), in eV", "methods_and_checks": ["Plane-wave PAW DFT, in periodic amorphous cells of about 72 metal atoms that a learned potential quenched and r²SCAN relaxed. r²SCAN found the structures, and the hybrids are single points there. DD-PBE0 has 1/ε∞ of exact exchange, and HISS is a double range-separated hybrid. \"HSE06, relaxed\" is no single point, but has each structure converged again in HSE06. At each charge DFT relaxed starting structures about the site, and for a full shell that stayed there a learned potential proposed more. The lowest form at the site was taken, which needn't be the lowest in the cell. Where hops were searched, it then settled, step by step, into any lower minimum that it reaches with its electrons kept, either over less than 0.2 eV or, if that minimum is no hop away, by a way no higher than its lowest hop. Values are for the settled form unless they say otherwise. A vacancy lies at that O site of the perfect film which is left over when all O are matched to those by the least movement, so it can move while trapped electrons stay on some of the same metals. An ionised one often settles at another site, and its main level then includes that move. Annealing, which wasn't done, would let an ionised one find lower sites and the glass close up further about it, and so raise its levels. A hop moves an O or H by over 1.5 Å to another site, or changes what an H is bonded to. It keeps any trapped electrons at every minimum and saddle on its way, and in r²SCAN has a barrier back of at least 0.15 eV. Its barrier is r²SCAN's highest saddle over the start, with no zero-point energy or correction for images. Where it has several, those within 0.1 eV of that one were tested too, and some lower ones, as where its prefactor is large. Its rate adds the waiting time over any of them that lengthens the wait by a quarter or more in some method. An untested one may still be the slowest. A rate is along that one way, and counts no time in any minimum but the start. A hop's end may fall further. A single hop may be undone, so these aren't the activation energies of diffusion. A hop is a site's lowest of its sort in r²SCAN, even where the defect would sooner ionise. A site has no value where none of that sort was converged, and may have none where its search suggests a lower one, so those that have one needn't be typical. Nor has it one in a method in which the hop is shallow, with a filled level at its start or a counted saddle over the conduction edge or within 0.3 eV of it. Two sites of a cell that give the same values, as where they lead to one form, count once. The methods share their sites, so they can agree on a difference that is only the sites' scatter, and the margin is only about one standard error of a difference. Against the RPA at the same structures, 36 barriers of defects with H were on average 12% lower in r²SCAN, and 7 to 8% in HSE06 and DD-PBE0, while HISS's scattered by 12%. For 24 of bare vacancies, the root mean square difference was 5% in HSE06 and DD-PBE0, 10% in r²SCAN and 14% in HISS. Converged again in cells eight times as large, in r²SCAN at the lower cutoff, 61 barriers moved by 0.10 eV (root mean square; 12% of their mean), and most where the defect rearranges the film widely. Nine more had saddles whose filled level lay over r²SCAN's conduction edge or within 0.3 eV of it, and at least four of those ionised. Even with their electrons kept at the defect, the nine fell by 25% on average (17% in HSE06 at those structures), and two by over 75%. We found no measured barrier or rate that is known to be this defect's, so these values are unchecked. Models of films' anneals and transistors' drift that were built on like calculations have missed their tests against measurements."], "members": [{"member": "In:Ga:Zn = 0:1:2, cooled at 30 K/ps", "note": "Over 23 of 28 sites, with a standard error of about 0.13. In r²SCAN the defect would probably ionise first at 18 of them, and the hop is shallow at 11 of them, where a larger cell would probably lower its barrier.", "DD-PBE0": 1.67}, {"member": "In:Ga:Zn = 1:3:6, cooled at 10 K/ps", "note": "Over 26 of 32 sites, with a standard error of about 0.15. In r²SCAN the defect would probably ionise first at 23 of them, and the hop is shallow at 20 of them, where a larger cell would probably lower its barrier.", "DD-PBE0": 1.86}, {"member": "In:Ga:Zn = 1:1:2, cooled at 30 K/ps", "note": "Over 26 of 32 sites, with a standard error of about 0.12. In r²SCAN the defect would probably ionise first at 23 of them, and the hop is shallow at 19 of them, where a larger cell would probably lower its barrier.", "DD-PBE0": 1.88}, {"member": "In:Ga:Zn = 2:1:2, cooled at 10 K/ps", "note": "Over 15 of 28 sites, with a standard error of about 0.13. In r²SCAN the defect would probably ionise first at 15 of them, and the hop is shallow at 15 of them, where a larger cell would probably lower its barrier.", "DD-PBE0": 2.09}, {"member": "In:Ga:Zn = 3:1:2, cooled at 10 K/ps", "note": "Over 10 of 28 sites, with a standard error of about 0.12. In r²SCAN the defect would probably ionise first at 10 of them, and the hop is shallow at 9 of them, where a larger cell would probably lower its barrier.", "DD-PBE0": 1.88, "HISS": 2.13}]}, {"quantity": "the mean over sites of log10 of the rate per second of the lowest hop found at charge 0 (the vacancy moves), at 400 °C", "methods_and_checks": ["Plane-wave PAW DFT, in periodic amorphous cells of about 72 metal atoms that a learned potential quenched and r²SCAN relaxed. r²SCAN found the structures, and the hybrids are single points there. DD-PBE0 has 1/ε∞ of exact exchange, and HISS is a double range-separated hybrid. \"HSE06, relaxed\" is no single point, but has each structure converged again in HSE06. At each charge DFT relaxed starting structures about the site, and for a full shell that stayed there a learned potential proposed more. The lowest form at the site was taken, which needn't be the lowest in the cell. Where hops were searched, it then settled, step by step, into any lower minimum that it reaches with its electrons kept, either over less than 0.2 eV or, if that minimum is no hop away, by a way no higher than its lowest hop. Values are for the settled form unless they say otherwise. A vacancy lies at that O site of the perfect film which is left over when all O are matched to those by the least movement, so it can move while trapped electrons stay on some of the same metals. An ionised one often settles at another site, and its main level then includes that move. Annealing, which wasn't done, would let an ionised one find lower sites and the glass close up further about it, and so raise its levels. A hop moves an O or H by over 1.5 Å to another site, or changes what an H is bonded to. It keeps any trapped electrons at every minimum and saddle on its way, and in r²SCAN has a barrier back of at least 0.15 eV. Its barrier is r²SCAN's highest saddle over the start, with no zero-point energy or correction for images. Where it has several, those within 0.1 eV of that one were tested too, and some lower ones, as where its prefactor is large. Its rate adds the waiting time over any of them that lengthens the wait by a quarter or more in some method. An untested one may still be the slowest. A rate is along that one way, and counts no time in any minimum but the start. A hop's end may fall further. A single hop may be undone, so these aren't the activation energies of diffusion. A hop is a site's lowest of its sort in r²SCAN, even where the defect would sooner ionise. A site has no value where none of that sort was converged, and may have none where its search suggests a lower one, so those that have one needn't be typical. Nor has it one in a method in which the hop is shallow, with a filled level at its start or a counted saddle over the conduction edge or within 0.3 eV of it. Rates are from harmonic transition-state theory with quantum modes and no thermal expansion, times Skodje and Truhlar's tunnelling factor for a parabolic barrier. A prefactor is one saddle's rate divided by exp(−barrier/kT), so it includes the zero-point energy, which the barrier leaves out. Every method's rate has r²SCAN's prefactor, in which any other mode within 15 cm⁻¹ of zero counts as 15. Two sites of a cell that give the same values, as where they lead to one form, count once. The methods share their sites, so they can agree on a difference that is only the sites' scatter, and the margin is only about one standard error of a difference. Against the RPA at the same structures, 36 barriers of defects with H were on average 12% lower in r²SCAN, and 7 to 8% in HSE06 and DD-PBE0, while HISS's scattered by 12%. For 24 of bare vacancies, the root mean square difference was 5% in HSE06 and DD-PBE0, 10% in r²SCAN and 14% in HISS. Converged again in cells eight times as large, in r²SCAN at the lower cutoff, 61 barriers moved by 0.10 eV (root mean square; 12% of their mean), and most where the defect rearranges the film widely. Nine more had saddles whose filled level lay over r²SCAN's conduction edge or within 0.3 eV of it, and at least four of those ionised. Even with their electrons kept at the defect, the nine fell by 25% on average (17% in HSE06 at those structures), and two by over 75%. We found no measured barrier or rate that is known to be this defect's, so these values are unchecked. Models of films' anneals and transistors' drift that were built on like calculations have missed their tests against measurements."], "members": [{"member": "In:Ga:Zn = 0:1:2, cooled at 30 K/ps", "note": "Over 21 of 28 sites, with a standard error of about 0.92. In r²SCAN the defect would probably ionise first at 16 of them, and the hop is shallow at 10 of them, where a larger cell would probably lower its barrier.", "DD-PBE0": 1.7}, {"member": "In:Ga:Zn = 1:3:6, cooled at 10 K/ps", "note": "Over 26 of 32 sites, with a standard error of about 1.02. In r²SCAN the defect would probably ionise first at 23 of them, and the hop is shallow at 20 of them, where a larger cell would probably lower its barrier.", "DD-PBE0": 0.3}, {"member": "In:Ga:Zn = 1:1:2, cooled at 30 K/ps", "note": "Over 25 of 32 sites, with a standard error of about 0.84. In r²SCAN the defect would probably ionise first at 22 of them, and the hop is shallow at 19 of them, where a larger cell would probably lower its barrier.", "DD-PBE0": -0.2}, {"member": "In:Ga:Zn = 2:1:2, cooled at 10 K/ps", "note": "Over 15 of 28 sites, with a standard error of about 0.98. In r²SCAN the defect would probably ionise first at 15 of them, and the hop is shallow at 15 of them, where a larger cell would probably lower its barrier.", "DD-PBE0": -1.4}, {"member": "In:Ga:Zn = 3:1:2, cooled at 10 K/ps", "note": "Over 9 of 28 sites, with a standard error of about 0.85. In r²SCAN the defect would probably ionise first at 9 of them, and the hop is shallow at 8 of them, where a larger cell would probably lower its barrier.", "DD-PBE0": -0.2, "HISS": -2.1}]}]}